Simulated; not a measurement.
{"formula": "C4H2N4S4", "space_group": "C2/c", "property": "effective masses", "method": {"name": "r²SCAN+rVV10 without spin–orbit coupling or phonons, as the bare bands' conductivity masses, averaged over each edge's carriers at 300 K", "program": "The DFT code and BoltzTraP2 26.3.1"}, "notes": ["A carrier's mass is the harmonic mean over directions.", "The distance to the next band is the least at one k-point, among the states within 0.1 eV of the edge.", "Coordinates of k are in the reciprocal axes of the conventional cell.", "The remaining notes are on the crystal's structure and ground state.", "In a crystal of molecules, the gap in r²SCAN+rVV10 was typically 35 to 45% narrower than by G₀W₀ in our tests."], "structure": {"cell": {"a": 9.534, "b": 4.785, "c": 17.586, "beta": 100.13}, "sites": [["C", "8f", 0.0366, 0.0658, 0.1517], ["C", "8f", 0.062, 0.2815, 0.9364], ["H", "8f", 0.1238, 0.4394, 0.9717], ["N", "8f", 0.0705, 0.2283, 0.5597], ["N", "8f", 0.1285, 0.0283, 0.611], ["S", "8f", 0.085, 0.3272, 0.2221], ["S", "8f", 0.1299, 0.0854, 0.8697]], "relaxed_in": "r²SCAN+rVV10", "starting_structure": "a measured one from the Crystallography Open Database"}, "values": {"electron_mass_mₑ": 4.8, "electron_masses_by_direction_mₑ": {"at 2° from a": 2.1, "along b": 10, "at 2° from the normal to the ab plane": 22}, "electron_density_of_states_mass_mₑ": 7.9, "effective_density_of_conduction_states_at_300_K_per_cm3": 5.5e+20, "conduction_bottom_at": "zone-boundary point k = (0.5, 0.5, −0.5)", "distance_to_the_next_conduction_band_eV": 0.03, "hole_mass_mₑ": 8.8, "hole_masses_by_direction_mₑ": {"along c": 7.2, "normal to the bc plane": 8.7, "along b": 11}, "hole_density_of_states_mass_mₑ": 12, "effective_density_of_valence_states_at_300_K_per_cm3": 1e+21, "valence_top_at": "Γ", "distance_to_the_next_valence_band_eV": 0.0}, "ground_state": {"method": "r²SCAN+rVV10", "program": "dft", "energy_above_hull_meV_per_atom": 359, "magnetic_order": "none"}, "notes_on_the_results": {"notes": ["The remaining notes are on the crystal's structure and ground state.", "Its volume ends 6% smaller than in the measured structure from which it began. The calculation leaves out thermal and zero-point expansion."], "on_the_method": {"known_error": "We have no test on crystals of molecules or on bands as narrow as its electrons' and holes', whose masses depend strongly on the functional, and whose real carriers often hop as small polarons."}}, "run_times": {"this_property": ["r²SCAN+rVV10 single point with band energies, 5 runs (28 atoms, 24 k-points): from 8 s (bands at 48 k-points) to 28 s (bands at 320 k-points) on 16 vCPUs (AMD EPYC), summing to 95 s.", "r²SCAN+rVV10 single point with band energies (28 atoms, 24 k-points, bands at 1 k-point): 11 s on 4 vCPUs (AMD EPYC).", "BoltzTraP2, band interpolation and Boltzmann transport (28 atoms, 9 bands, 388 irreducible k-points): 10 s on 4 vCPUs (AMD EPYC).", "Together these used 27 vCPU-minutes."]}}